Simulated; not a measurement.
{"formula": "ZnNiF5", "space_group": "C2/c", "property": "band gap and magnetic moments under pressure", "method": {"name": "r²SCAN+U (U = 2.4 eV on Ni), from cells of slightly less and more volume with the shape and atoms relaxed, at 0 K", "program": "dft", "known_error": "In our tests of r²SCAN on nine mostly stiff crystals without moments, the gap's dE/d ln V was on average 1.0 eV from the measured one and its dE/dP 7 meV per GPa, though a soft crystal's error per GPa can be many times that, and those tests say nothing of a magnet's slopes."}, "notes": ["The remaining notes are on the crystal's structure and ground state.", "In our tests on five chlorides and bromides, the gap in r²SCAN with a U was up to 1.5 eV too narrow. We have tested no fluoride, whose gap may be several eV too narrow.", "r²SCAN+U can choose the wrong magnetic order, or give one to a crystal that really has none."], "caution": "Some of these results are doubtful; see the notes after them.", "structure": {"cell": {"a": 8.379, "b": 5.846, "c": 7.504, "beta": 117.64}, "sites": [["Zn", "4e", 0, 0.4667, 0.25], ["Ni", "4a", 0, 0, 0], ["F", "4e", 0, 0.123, 0.25], ["F", "8f", 0.0352, 0.2993, 0.9596], ["F", "8f", 0.239, 0.0482, 0.64]], "relaxed_in": "r²SCAN+U (U = 2.4 eV on Ni)", "starting_structure": "a calculated one from the Materials Project"}, "values": {"gap_slope_with_pressure_meV_per_GPa": null, "gap_slope_with_log_volume_eV": null, "least_direct_gap_slope_with_log_volume_eV": -0.86, "log_moment_slope_with_log_volume": 0.6, "hydrostatic_bulk_modulus_GPa": 78.9}, "ground_state": {"method": "r²SCAN+U", "program": "dft", "energy_above_hull_meV_per_atom": 31, "band_gap_eV": 1.28, "magnetic_order": "antiferromagnetic"}, "notes_on_the_results": {"notes": ["With 2% less and more volume (steps of 0.02 in ln V), and the shape and atoms relaxed, in the same magnetic order, the pressure changes by +1.60 and −1.56 GPa, which is a bulk modulus of 78.9 GPa. Each 1% of volume changes a by 0.38%, b by 0.30% and c by 0.38%, and the angles too.", "The r²SCAN+U gap changes by +22 meV when squeezed and by −13 meV when stretched. Those make no single slope. The squeezed side alone gives a dE/d ln V of −1.09 eV and the stretched side −0.66, and neither counts as a result.", "The least direct gap changes by +19 meV when squeezed and by −15 meV when stretched, so its dE/d ln V is −0.86 eV and its dE/dP is 10.9 meV per GPa.", "The integral of the spin density's size, which is 0.18 μB per atom, changes by −1.20% when squeezed and by +1.20% when stretched, so d ln m/d ln V is 0.60.", "In this method a strain lowers the structure's energy, so it is mechanically unstable, and these results are for it with its symmetry kept.", "A slope of under 1 eV in the volume is within the method's error, so even its sign is unsure."]}, "run_times": {"this_property": ["r²SCAN+U relaxation in a fixed cell, 9 runs (28 atoms, 120 k-points, spin-polarised): from 31 s (1 step) to 65 s (5 steps) on 16 vCPUs (AMD EPYC), summing to 7.1 min.", "r²SCAN+U single point with band energies, 3 runs (28 atoms, 120 k-points, bands at 27 k-points, spin-polarised): 25 to 29 s each on 16 vCPUs (AMD EPYC), summing to 81 s.", "Together these used 2.3 vCPU-hours."]}}